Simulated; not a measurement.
{"formula": "Ba2InSbSe5", "space_group": "Cmc2_1", "property": "large polarons", "method": {"name": "r²SCAN+rVV10, by Fröhlich's model and Feynman's solution of it, from the band masses, the Born charges and the vibrations at Γ, with the response to a field in r²SCAN", "program": "dft", "known_error": "In our tests on six simple semiconductors and halides, the electrons' coupling lay within 20% of the value that follows from measurements in five (listed by Devreese, arXiv:cond-mat/0004497) and was half of it in CuCl (whose measured phonon we took from memory), and holes, edges of d or f bands and compounds of Pb, Bi or Po weren't tested."}, "notes": ["The values leave out spin–orbit coupling.", "The remaining notes are on the crystal's structure and ground state.", "Without spin–orbit coupling, a narrow gap in r²SCAN+rVV10 of a compound of Sb, Te, Hg or Tl can be too wide as well as too narrow."], "caution": "Some of these results are doubtful; see the notes after them.", "values": {"electron_frohlich_coupling": null, "electron_polaron_binding_meV": null, "electron_polaron_mass_m_e": null, "hole_frohlich_coupling": null, "hole_polaron_binding_meV": null, "hole_polaron_mass_m_e": null, "mean_longitudinal_polar_phonon_meV": null}, "structure": {"cell": {"a": 4.304, "b": 19.022, "c": 13.157}, "sites": [["Ba", "4a", 0, 0.1134, 0], ["Ba", "4a", 0, 0.1297, 0.3788], ["In", "4a", 0, 0.4393, 0.2418], ["Sb", "4a", 0, 0.218, 0.6658], ["Se", "4a", 0, 0.0439, 0.6306], ["Se", "4a", 0, 0.2836, 0.0252], ["Se", "4a", 0, 0.3104, 0.3213], ["Se", "4a", 0, 0.3545, 0.687], ["Se", "4a", 0, 0.4963, 0.9121]], "relaxed_in": "r²SCAN+rVV10", "starting_structure": "a measured one from the Crystallography Open Database"}, "ground_state": {"method": "r²SCAN+rVV10", "program": "dft", "energy_above_hull_meV_per_atom": 0, "magnetic_order": "none"}, "notes_on_the_results": {"notes": ["A vibration at Γ is imaginary, at 34i cm⁻¹, so the crystal would distort. That vibration's kinetic energy is 66% Sb and 33% Se. The model can't be solved with that vibration. ε∞, which doesn't depend on the vibrations, is 7.64."]}, "run_times": {"this_property": ["r²SCAN+rVV10 finite-difference Γ-point phonons with their ground state (18 atoms, 40 k-points): 5.5 min on 16 vCPUs (AMD EPYC).", "r²SCAN DFPT permittivity and Born charges with their ground state (18 atoms, 40 k-points, further k-points of its own for the field's response): 2.2 min on 16 vCPUs (AMD EPYC).", "r²SCAN+rVV10 single point with band energies, 2 runs (18 atoms, 20 k-points): 30 s (bands at 56 k-points) and 2.5 min (bands at 393 k-points) on 16 vCPUs (AMD EPYC).", "r²SCAN+rVV10 single point with band energies, 2 runs (18 atoms, 20 k-points): 23 s (bands at 1 k-point) and 32 s (bands at 8 k-points) on 4 vCPUs (AMD EPYC).", "Together these used 2.9 vCPU-hours."]}}